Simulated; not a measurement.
{"formula": "LaS2", "space_group": "Pnma", "property": "relaxed structure and formation energy", "method": {"name": "r²SCAN", "program": "dft", "known_error": "On compounds other than oxides and halides in our tests, it missed measured formation enthalpies by 0.06 eV per atom and volumes by 1.6% on average. Its competing phases and elements may have used any of our builds. Put on one zero, their energies agreed within 0.13 meV per atom in nine of ten, but about one magnetic run in fifty ended in another state."}, "notes": ["A learned potential took the relaxation's first steps, and DFT finished it. No distortion of lower symmetry was looked for, except any that an order of spins or orbitals brings, so the crystal may be unstable against one.", "The hull is built from a list of measured and predicted phases of these elements, in the same method. Most of those were relaxed by a learned potential and then loosely by DFT, which in a few left the potential's cell as it was.", "A label such as S1 counts that element's sites, in the structure's order.", "The formation energy is relative to double hcp La and orthorhombic S₈."], "caution": "Some of these results are doubtful; see the notes after them.", "values": {"formation_energy_eV_per_atom": -2.15, "energy_above_hull_meV_per_atom": 0, "cohesive_energy_eV_per_atom": 5.43, "band_gap_eV": 0.92, "gap_is_direct": false, "least_direct_gap_eV": 1.47, "density_g_per_cm3": 4.82, "volume_Å3_per_atom": 23.32, "magnetic_order": "none", "dimensions_of_bonding": 3, "is_polar": false, "nearest_neighbours_Å": {"S–S": 2.1, "La–S": 2.91}, "neighbours": {"La": "9 S at 2.91 to 3.26 Å", "S1": "1 S at 2.10 Å and 4 La (2 at 2.94 and 2 at 3.26 Å)", "S2": "1 S at 2.10 Å and 4 La (2 at 3.04 and 2 at 3.15 Å)", "S3": "5 La at 2.91 to 3.18 Å"}, "lowest_mixture_of_other_formulas": [{"formula": "La10S19", "space_group": "P4_2/n", "share_of_atoms": 0.967, "formation_energy_eV_per_atom": -2.214, "structure_is_from": "the Materials Project"}, {"formula": "S", "share_of_atoms": 0.033}], "energy_above_that_mixture_meV_per_atom": -10}, "measured": ["Measured at an unlisted temperature: a = 8.131 Å, b = 16.340 Å and c = 4.142 Å (Dugué et al., Acta Crystallographica B 34, 403, 1978; COD 2106300). The relaxed volume is 1.7% larger. In the measured cell, the relaxed fractional coordinates put every atom within 0.02 Å of its measured place.", "Measured on LaS2 (phase not stated): cohesive energy 377.81 kcal/mol, or 5.4611 eV per atom.", "Measured on LaS2 (phase not stated): cohesive energy 377.81 kcal/mol.", "Measured on LaS2 (tetragonal): density 4.9 g/cm³.", "Measured on LaS2 (cubic): density 4.9 g/cm³ (theoretical density).", "Measured on LaS2 (phase not stated): formation enthalpy -148.3 kcal/mol (298 K).", "Measured on LaS2 (phase not stated): formation enthalpy -145 kcal/mol (298 K).", "Measured on LaS2 (phase not stated): formation enthalpy -148.3 kcal/mol, or -2.144 eV/atom (298 K).", "Measured: volume 22.93 Å³/atom (diffraction)."], "structure": {"cell": {"a": 8.185, "b": 16.42, "c": 4.165}, "sites": [["La", "8d", 0.1301, 0.1116, 0.2161], ["S", "4c", 0.0995, 0.25, 0.6591], ["S", "4c", 0.3939, 0.25, 0.1432], ["S", "8d", 0.1255, 0.5672, 0.2378]], "relaxed_in": "r²SCAN", "before_relaxation": {"source": "a calculated one from the Materials Project", "space_group": "Pna2_1", "cell": {"a": 8.172, "b": 4.158, "c": 16.422}, "sites": [["La", "4a", 0.1292, 0.2188, 0], ["La", "4a", 0.1392, 0.2193, 0.2772], ["S", "4a", 0.1029, 0.6442, 0.639], ["S", "4a", 0.1036, 0.6621, 0.1385], ["S", "4a", 0.1166, 0.237, 0.8214], ["S", "4a", 0.1277, 0.2396, 0.4561]]}}, "notes_on_the_results": {"notes": ["The crystal's relaxation began in space group Pna2_1 with 24 atoms in the primitive cell, and ended within 0.03 Å of the higher symmetry of space group Pnma.", "Through its 9 S, La shares faces with 5 La, edges with 4 La, and corners with 8 La.", "Another structure of this formula, one from the Materials Project in space group P2_1/c, lies 2 meV per atom above the crystal, which counts as a tie, and has nearly the same volume.", "The relaxed crystal is itself among the listed phases, one from the Materials Project, and the Materials Project or the COD lists a sample in its space group.", "No moments survive from a start with parallel spins.", "The band gap is indirect, from a point near k = (0.4, 0, 0.47) to Γ. The least direct gap lies at Γ. Here k is in the reciprocal axes of the conventional cell.", "At its size, the gap in r²SCAN is typically 20 to 40% too narrow, by our tests, and can be under half the real one."]}, "run_times": {"relaxation_and_ground_state": ["The learned potential PET-MAD, first guess at the structure, which DFT may not use (24 atoms): 16 s on 4 vCPUs (AMD EPYC).", "r²SCAN single point (24 atoms, 16 k-points, spin-polarised): 22 s on 4 vCPUs (AMD EPYC).", "r²SCAN single point, 2 runs (24 atoms): 13 s (96 k-points) and 13 s (80 k-points) on 16 vCPUs (AMD EPYC).", "r²SCAN relaxation (24 atoms, 36 k-points, 7 steps): 18 s on 16 vCPUs (AMD EPYC).", "r²SCAN single point with band energies, 3 runs (24 atoms, 40 k-points): from 10 s (bands at 10 k-points) to 19 s (bands at 66 k-points) on 16 vCPUs (AMD EPYC), summing to 40 s.", "Together these used 25 vCPU-minutes."]}}